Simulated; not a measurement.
{"formula": "Np2O4F", "space_group": "R-3m", "property": "band gap", "method": {"name": "HSE06, without phonons or spin–orbit coupling", "program": "dft"}, "notes": ["HSE06 exaggerates a metal's splitting of the spins, and can make a half-metal of one that really has no such gap, or no moments.", "The calculation keeps the crystal's symmetry, so it could miss a gap that needs orbitals or charges to order, or atoms to pair.", "The remaining notes are on the crystal's structure and ground state.", "A partly filled 5f shell has several states in r²SCAN, and a calculation can end in one that is up to 0.1 eV per atom above the lowest, with another gap and another ranking of the magnetic orders.", "The ground state's moments on neptunium are the spins alone, without the orbital moments that spin–orbit coupling brings. The real moments on neptunium, and their order, may be quite different, or they may vanish.", "r²SCAN can give a metal moments that are too large, or that the real one lacks, and can choose the wrong order."], "caution": "Some of these results are doubtful; see the notes after them.", "structure": {"cell": {"a": 3.755, "c": 23.168}, "sites": [["Np", "6c", 0, 0, 0.098], ["O", "6c", 0, 0, 0.1998], ["O", "6c", 0, 0, 0.4073], ["F", "3a", 0, 0, 0]], "relaxed_in": "r²SCAN", "starting_structure": "a calculated one from the Alexandria database"}, "values": {"band_gap_eV": 0.0, "gap_of_one_spin_eV": 5.15}, "ground_state": {"method": "r²SCAN", "program": "dft", "energy_above_hull_meV_per_atom": 86, "band_gap_eV": 0.0, "band_gap_with_spin_orbit_eV": 0.0, "magnetic_order": "ferromagnetic", "kind_of_order_is_decided_in_this_method": false}, "notes_on_the_results": {"notes": ["It is a half-metal in HSE06: the minority spin has a gap of 5.15 eV, with the Fermi level about 2.3 eV above the gap's lower edge.", "HSE06's state is the lower of two that were found with the d or f orbitals filled differently, by 45 meV per atom.", "In r²SCAN it is a half-metal too.", "The remaining notes are on the crystal's structure and ground state.", "The magnetic order is undecided, since the lowest states are too close to rank with confidence.", "r²SCAN puts the filled 5f levels of neptunium too high and the empty ones too low, which can close a gap, and then makes its magnetic order unreliable. Such salts are usually insulators, so the real crystal may well have a gap."], "on_the_method": {"known_error": "In our tests HSE06 and r²SCAN disagreed on which magnets are half-metals, as on Co₂MnSi and Co₂FeSi, and we have no test of one spin's gap against measurement."}}, "run_times": {"this_property": ["HSE06 single point with band energies, 2 runs (7 atoms, 196 k-points, bands at 7 k-points, spin-polarised): 3.8 to 4.8 min each on 16 vCPUs.", "PBEsol+U single point, 3 runs (7 atoms, 32 k-points, spin-polarised): 9 to 16 s each on 4 vCPUs (Intel Xeon), summing to 34 s.", "PBEsol+U search for the lowest filling of the orbitals (7 atoms, 32 k-points, spin-polarised, light settings): 2.3 min on 4 vCPUs (Intel Xeon).", "HSE06 single point with band energies, with its SCF unconverged, 4 runs (7 atoms, 196 k-points, bands at 7 k-points, spin-polarised): 43 s to 1.9 min each on 16 vCPUs, summing to 5.3 min.", "Together these used 3.9 vCPU-hours."]}}